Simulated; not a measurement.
{"formula": "GeAsP", "space_group": "P2_1", "property": "orbital make-up of the electronic states", "method": {"name": "r²SCAN+rVV10, with Löwdin's projections of the states", "program": "our DFT code", "known_error": "In our tests on 61 crystals, our DFT code and VASP agreed within 0.05 eV on a centre and 1 point on a share nine times in ten, but another choice of orbitals often changes a share by 10 to 60% of itself, and typically moves a centre by 0.1 eV, or by 0.3 for an early metal's d and 0.7 for a metal's p."}, "notes": ["Our DFT code projects the states on free atoms' orbitals, made orthogonal by Löwdin's method, and our own script averages over energy, so counts and shares are approximate.", "A shell's centre is the mean energy of the middle 80% of its filled states, over all its element's atoms, and its marks are the means around their 10% and 90% points. Its count includes its share of the bonds, so a formally empty shell has one too.", "Energies are from the valence-band top, and states are counted down to −17 eV. A shell may have gaps between its marks, so its centre is a mean and needn't be a level. Weight in a distant band can pull a mark far out, and the centre too.", "The shares of the highest filled and the lowest empty state are means over any states that are degenerate with them. Those within 0.3 eV can differ, since a flatter band nearby can outweigh that state.", "The rest of the states lies in shells that aren't named, such as most elements' outer s, or in no orbital, as between the atoms."], "caution": "The crystal's structure or ground state is in some doubt; see the notes after the results.", "values": {"filled_shells": {"Ge 4s": {"electrons_per_atom": 1.3, "centre_eV": -9.1, "lower_mark_eV": -13.2, "upper_mark_eV": -4.4}, "Ge 4p": {"electrons_per_atom": 2.5, "centre_eV": null, "lower_mark_eV": null, "upper_mark_eV": -1.2}, "As 4s": {"electrons_per_atom": 1.7, "centre_eV": -10.41, "lower_mark_eV": -13.3, "upper_mark_eV": -3.6}, "As 4p": {"electrons_per_atom": 3.3, "centre_eV": -3.2, "lower_mark_eV": -8.2, "upper_mark_eV": -0.8}, "P 3p": {"electrons_per_atom": 3.5, "centre_eV": -3.23, "lower_mark_eV": -8.4, "upper_mark_eV": -0.8}}, "shares_within_0.3_eV_of_the_valence_band_top_percent": {"As 4p": 42, "P 3p": 36, "Ge 4p": 10, "As 4s": 4, "Ge 4s": 2, "the rest": 6}, "shares_within_0.3_eV_of_the_conduction_band_bottom_percent": {"As 4p": 26, "Ge 4p": 26, "P 3p": 19, "As 4s": 8, "Ge 4s": 1, "the rest": 19}, "shares_of_the_highest_filled_state_percent": {"As 4p": 48, "P 3p": 37, "Ge 4p": 6, "As 4s": 4, "Ge 4s": 1, "the rest": 4}, "shares_of_the_lowest_empty_state_percent": {"Ge 4p": 27, "As 4p": 26, "P 3p": 18, "As 4s": 9, "Ge 4s": 1, "the rest": 20}}, "structure": {"cell": {"a": 5.103, "b": 5.104, "c": 5.177, "beta": 89.97}, "sites": [["Ge", "2a", 0.2452, 0, 0.0001], ["As", "2a", 0.4068, 0.6559, 0.2918], ["P", "2a", 0.0837, 0.3329, 0.2686]], "relaxed_in": "r²SCAN+rVV10", "starting_structure": "a calculated one from the Alexandria database"}, "ground_state": {"method": "r²SCAN+rVV10", "program": "our DFT code", "energy_above_hull_meV_per_atom": 23, "magnetic_order": "none"}, "notes_on_the_results": {"notes": ["Part of Ge 4p lies far down, among the s bands, which pull its lower mark down to −11.5 eV, and can pull its centre too, which comes out at −4.49 eV, so neither is given as a value.", "The remaining notes are on the crystal's structure and ground state.", "At its size, the gap in r²SCAN+rVV10 is typically 20 to 40% too narrow, by our tests, and can be under half the real one."]}, "run_times": {"this_property": ["Our DFT code, r²SCAN+rVV10 single point with density of states (6 atoms, 5×5×5 k-mesh, 11×11×11 k-mesh for the density of states): 18 s on 16 vCPUs (AMD EPYC)."]}}